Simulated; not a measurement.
{"formula": "La2Sn2O7", "space_group": "Fd-3m", "property": "quasiparticle band gap", "method": {"name": "G₀W₀ from r²SCAN, without phonons or spin–orbit coupling, but for the values that name the coupling", "program": "dft", "known_error": "In our tests on 25 oxides such as SnO₂, CaO and LaAlO₃, G₀W₀ from r²SCAN missed 12 measured band gaps by 0.4 eV on average, either way, and lay 0.3 above 13 edges of absorption."}, "notes": ["r²SCAN puts the empty f levels of La among the d levels and mixes the two, which GW on fixed orbitals can't undo. Where those states form the conduction bottom, the gap can come out too wide. In our tests on eleven such crystals, a start from HSE06 gave from 0.7 eV less to 0.5 more than one from r²SCAN, and 0.2 less in the median, where in other wide gaps it gives 0.2 to 0.5 more.", "For the gap with spin–orbit coupling, each band edge is moved as the coupling moves it in r²SCAN.", "Excitons absorb light below this gap: by some tens of meV in a covalent semiconductor, by up to several tenths of an eV in an oxide, and by 1 to 4 eV where molecular ions or separate groups, such as NO₂⁻ or VO₄³⁻, hold them.", "The DFT code gives the quasiparticle levels, and our own scripts extrapolate them in plane waves and k-points and interpolate them onto a denser mesh of k-points."], "values": {"band_gap_eV": 4.91, "gap_type": "direct", "valence_top_at": "Γ", "conduction_bottom_at": "Γ", "least_direct_gap_eV": 4.91, "numerical_error_eV": 0.07, "quasiparticle_weight_at_valence_top": 0.77, "quasiparticle_weight_at_conduction_bottom": 0.83, "gap_between_the_same_states_in_r²SCAN_eV": 3.52, "gap_between_the_same_states_with_bare_exchange_eV": 12.3, "band_gap_with_spin_orbit_eV": 4.9, "least_direct_gap_with_spin_orbit_eV": 4.9}, "measured": ["Measured: band gap 4.5 eV (pyrochlore).", "Measured: band gap 4.3 eV (pyrochlore).", "Measured: optical gap 3.93 eV (cubic, hydrothermal powder, 13 nm crystallites, from absorption edge, UV-vis diffuse reflectance)."], "structure": {"origin_choice": 2, "cell": {"a": 10.728}, "sites": [["La", "16c", 0, 0, 0], ["Sn", "16d", 0.5, 0.5, 0.5], ["O", "8a", 0.125, 0.125, 0.125], ["O", "48f", 0.4201, 0.125, 0.125]], "relaxed_in": "r²SCAN", "starting_structure": "a calculated one from the Materials Project"}, "ground_state": {"method": "r²SCAN", "program": "dft", "energy_above_hull_meV_per_atom": 0, "band_gap_eV": 3.52, "band_gap_with_spin_orbit_eV": 3.51, "magnetic_order": "none"}, "notes_on_the_results": {"notes": ["On 16 k-points, with the screening and the empty bands cut off at 100 eV, G₀W₀'s gap is an unconverged 4.59 eV. Extrapolating the mesh, from 8 and 16 points, changes that by 0.00 eV. Extrapolating the basis, by runs with harder PAW files and cutoffs of up to 260 eV on a coarser mesh, and by a remainder that is fitted to higher cutoffs in small cells, changes it by +0.32 eV. The numerical error is about ±0.07 eV, mostly from the basis.", "Spin–orbit coupling changes r²SCAN's gap by under 0.02 eV."]}, "run_times": {"this_property": ["G₀W₀@r²SCAN quasiparticle energies with their ground state, 5 runs (22 atoms): from 12 s (1 k-point, 793 bands, 100 eV screening cutoff) to 41 s (16 k-points, 793 bands, 100 eV screening cutoff) on 4 vCPUs (AMD EPYC), summing to 2.4 min.", "G₀W₀@r²SCAN quasiparticle energies with their ground state (22 atoms, 1 k-point, 3,046 bands, 260 eV screening cutoff): 36 s on 16 vCPUs (AMD EPYC).", "r²SCAN single point with band energies (22 atoms, 3×3×3 k-mesh, bands at 1 k-point): 6 s on 4 vCPUs (AMD EPYC).", "r²SCAN+SOC single point with band energies (22 atoms, 3×3×3 k-mesh, with a search for the band edges over many further k-points): 29 s on 16 vCPUs (Intel Xeon).", "Together these used 27 vCPU-minutes."]}}